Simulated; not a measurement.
{"title": "Selective deposition: Ta(NMe₂)₅ [pentakis(dimethylamido)tantalum] on a layer of the inhibitor AcOH [acetic acid] on methylated amorphous SiO₂ (a model of SiOCH), with 2.8 Si–CH₃ and 1.4 OH per nm²", "layer": {"each_molecule_binds_by": "AcOH + OH* → C₂H₃O₂* + H₂O", "molecules_in_the_full_cell": 1, "molecules_per_nm2": 0.7, "note": "The layer is taken as given here, whether or not it would form and last at a process's temperature."}, "notation": "A star marks what is bound to the surface, and an inhibitor's group is written as its formula in square brackets.", "series": [{"series": "Selective deposition: Ta(NMe₂)₅ [pentakis(dimethylamido)tantalum] on a layer of AcOH [acetic acid] on each surface", "what_changes": "the surface"}, {"series": "Selective deposition: each precursor on a layer of AcOH [acetic acid] on methylated amorphous SiO₂ (a model of SiOCH), with 2.8 Si–CH₃ and 1.4 OH per nm²", "what_changes": "the precursor"}, {"series": "Selective deposition: Ta(NMe₂)₅ [pentakis(dimethylamido)tantalum] on a layer of each inhibitor on methylated amorphous SiO₂ (a model of SiOCH), with 2.8 Si–CH₃ and 1.4 OH per nm²", "what_changes": "the inhibitor"}], "method": {"slab": "The slab was cut from a glass that the learned potential PET-MAD-S 1.6 quenched from the melt, and that r²SCAN+rVV10 relaxed to zero stress. Its lower part is held, and the cut bonds there are capped with H or OH. That potential chose which silanols to condense, and CH₃ then took the place of four of the six OH that were left. One OH lies in the open, and the other is sheltered, on a Si that also bears a CH₃. r²SCAN+rVV10 relaxed that, and found none of a learned potential's annealed forms lower. Learned potentials proposed the layer's packing. For this record DFT relaxed all but the 34 held atoms of the slab's 114 (Si₂₉C₆H₂₂O₅₇), in a periodic cell of 12.05 by 12.04 Å at 91° (1.45 nm²) that is 30 Å high.", "dft": "Plane-wave PAW DFT, with a cutoff of 540 eV (around which the plane waves fade out), the Γ point alone, Gaussian smearing of 0.01 eV and a dipole correction. Each gas is one molecule in a box, at the same cutoff. Structures were converged on r²SCAN+rVV10's own forces, to 0.05 eV/Å, or at worst 0.1, unless a doubt says otherwise, by our optimiser, in which a learned potential only chooses the next point. Each energy is then a single point with a search for lower electronic states, magnetic ones included. The values in HSE06-D3(BJ), optB88-vdW, rev-vdW-DF2 and ωB97M-V are such single points on r²SCAN+rVV10's structures, and not those methods' own minima or saddles.", "search": "The structures were proposed by the potential PET-MAD (PET-MAD-S 1.6, learned from r²SCAN without spin), with D3(BJ) added. For binding, the whole precursor was dropped on the layer from up to 32 starts, and the lowest were briefly annealed with the layer. A reaction's own start counts as bound too, unless the potential's way in to it has a hump that would hinder it. A lower start behind such a hump is noted, or listed as a reaction if it binds by over 1.8 eV. Each search's energies count from the lowest, in DFT, of a few forms of the layer alone, among them any lower one that it had itself made. These reactions were searched, unless a note says otherwise: the sort that is fastest on the clean face and up to two others, at the roomiest places that the layer leaves, and the likeliest of a few sorts of attack on the inhibitor. For each, the precursor was lowered into the layer from up to 32 starts, held with its bonds half made, and annealed. The lowest structures were climbed to saddles, or scanned along those bonds. Where the top was low, the precursor was also drawn back out by stages, to look for a higher point on its way in. DFT then converged the best path's top and its products, but didn't follow the path between them. A saddle has a negative curvature in DFT along the reacting bonds, and may have soft unstable motions besides. Where none was reached, the top is a structure that springs held, without the springs' energy, which can lie above or below the true saddle. Where the way in has a top too, the values are for the one whose free energy at 500 K is estimated to be higher, and each rate takes whichever is higher by its own method and temperature. A second learned potential also annealed some of the best structures, and its structure is used where DFT found that clearly lower. A lower pose or path, or another reaction altogether, may exist.", "states": "All of these are r²SCAN+rVV10's, unless a key names another method. An atom's number is its place in the cell, and a bonded neighbour is any atom within about 1.3 times the sum of the covalent radii, which at a saddle can be a mere contact. Energies count from the surface before the step, with any arriving gas far away. A slab's gap and edges are those of the whole thin slab at its k-points, surface states and underside included, so they aren't the material's own. The dipole is the whole cell's, and is positive where its positive end is on top. The room above a site is the mean distance to the inhibitors' nearest heavy atom from points 1.5, 3 and 4.5 Å above it, each counted up to 6 Å. Positions are those of the precursor and the atoms that hold it, with the vacuum along +z.", "rates": "Rates are by transition-state theory, from each named method's energies on r²SCAN+rVV10's structures, with a value for each temperature. The spread is the range of the methods' logarithms. rev-vdW-DF2 and optB88-vdW are close kin, so their agreement shows little. Gases are ideal, with their translation, rigid rotation, symmetry number and spin. Calculated vibrations are r²SCAN+rVV10's harmonic ones, of the whole molecule and of the surface's light atoms that it engages. A small imaginary one counts as real, and any under 50 cm⁻¹ is raised to that. Estimated vibrations come from a rule of ours, which turns a gas's rigid motions into soft vibrations and is fitted to calculated ones, so their prefactors are only typical ones. On 919 calculated states, most of them outside that fit, it misses the free energy's thermal part by 12% on average (about 13-fold in a rate at 280 °C), and by far more with bulky ligands, so it's shifted to match a like calculated state where there is one. For a bulky precursor that is bonded or reacting on an insulator's layer, that shift instead comes from fits of ours to how tightly its structure is held, made on about 4,000 calculated states. With each face left out in turn, they miss those states' thermal part by 5% on average (about threefold in a rate at 250 °C). They're less sure in the most crowded states, and at a top that is no saddle. Every site is taken to cover 0.2 nm², to match the calculated one, to ignore its neighbours and to trap each molecule that strikes it while it's empty. Desorption follows from that by detailed balance. “At once” marks a constant over kT/h, about 10¹³ s⁻¹, where this theory fails and no spread is given. A reaction's rate is how fast an unreacted site is converted for good, if that were its only reaction. A product can fall back until its by-product leaves, or until a further step uses it up, which is assumed to take a second. Only the time that a site spends unreacted is counted, so a rate can exceed that step's. The rate includes the wait for a molecule, so it can't exceed the collisions, and methods that all reach that limit may still differ on the barrier. Tunnelling, other conformers and a weakly bound molecule's free gliding are left out, so the spread isn't the whole error. These are single steps on an ideal face, and not rates of growth."}, "known_errors": ["This method's transition states missed our check against measurements: r²SCAN+rVV10 put 18 of 19, mostly of small molecules on silicon and metals, lower against the gas than experiments do, and was off by 0.38 eV on average (76% of their mean size, or 3.7 decades in a rate at 250 °C), and rev-vdW-DF2 by 0.30 eV (59%). A second check judged r²SCAN+rVV10's mean errors by pass marks that we fixed beforehand. Its measurements are mostly of small molecules, and its desorptions mostly of weakly bound ones, near 200 K. The 55 free-energy barriers to desorption from metals were 22% off, mostly too high, which passes, but is no better than guessing one value for all (rev-vdW-DF2 was 30% off, mostly too low, and misses). Without Au and Ag r²SCAN+rVV10's error is 32%, which would miss. The 31 on bare oxides and graphite were 18% off, which passes (rev-vdW-DF2 was 29% off, and misses). The 20 prefactors of desorption were 1.5 decades off, mostly too high, which only just passes, but is no better than guessing one value for all. The 16 free-energy barriers to a first reaction on metals were 26% off, mostly too low, which misses (rev-vdW-DF2 was 26% off, mostly too low, and misses). The 14 free-energy barriers to a layer's decomposition on metals were 51% off, mostly too high, which misses, and is no better than guessing one value for all (rev-vdW-DF2 was 50% off, and misses). The worst was four times too high, in a perfect layer that left its fragments no free site, and 3 more layers gave no value. The 10 chances that a precursor reacts at a collision were 4.2 decades off, too high in 8, which misses, and is no better than guessing one value for all (rev-vdW-DF2 was 4.0 decades off, too high in 8, and misses). About half of those references are our estimates from the dose that saturates a face, whereas the calculation is for its best site. The 12 chances that H₂ or CH₄ reacts at a collision with a metal were 1.6 decades off, too high in 12, which passes (rev-vdW-DF2 was 1.0 decades off, too high in 10, and passes). The 43 full layers' densities were 27% off, which misses. On metals the outcome was right for 42 of 43 molecules that react on heating, and 18 of 27 that leave whole, which misses. Another 5 of its slowest cases hadn't ended. No rate was checked for a precursor of Mo, Ru or Hf, on a native oxide, or for any precursor on a layer.", "The layer is one packing in a small periodic cell, on an ideal slab, and a missing molecule repeats in every cell. A real layer has a range of gaps, and boundaries and dirt, and can spread aside to make room. A co-reactant can also change it, as by hydrolysing a silane's remaining ligands. So these numbers don't say whether a real film grows. No barrier in a layer has been checked against a measurement.", "Forty cases on layers were searched again, from another seed and with twice the effort. In r²SCAN+rVV10, 76 bound states moved by 0.06 eV on average (5% of the binding), and three were lower by 0.2 to 0.9 eV. 126 reactions' tops moved by 0.15 eV (13% of their mean distance from the gas's level): 12 were lower by 0.2 to 1.3 eV, and 14 higher by 0.2 to 1.0. So the fastest rate at 250 °C moved over a hundredfold on 17 of 75 faces. Both searches share their potentials and their rules for sites, and can miss the same path.", "Outside the rates, energies are electronic ones, extrapolated to no smearing, with no zero-point, thermal or entropy terms and no spin–orbit coupling. They hold for this slab and coverage, and the slab's size wasn't varied for this case.", "These are calculated steps on ideal slabs, and no forecast of whether or where a film grows, even where the methods agree. A rule that we built on such steps called 22 of 50 published cases of selective deposition rightly (44%), where always saying “no selectivity” gets 25.", "The SiOCH slab may not be in its lowest form. "], "doubts": ["This is one patch of 1.5 nm² of one glass, whose sites differ from each other and from other patches'. It has strained small rings, and hollows about 5 Å deep. Its methyls are all on top, where a real low-k film also has them inside, and often pores."], "on_the_full_layer": {"the_layer_alone": {"room_above_the_roomiest_site_Å": 6.0, "gap_eV": {"r²SCAN+rVV10": 5.8, "HSE06-D3(BJ)": 6.88}, "band_edges_from_the_vacuum_eV": {"r²SCAN+rVV10": {"highest_filled": -6.81, "lowest_empty": -1.02}, "HSE06-D3(BJ)": {"highest_filled": -7.73, "lowest_empty": -0.85}}, "dipole_e_Å": 0.18}, "binding": {"value": {"quantity": "adsorption energy of the whole precursor, which is negative where it binds", "eV": {"r²SCAN+rVV10": -0.64, "HSE06-D3(BJ)": -0.77, "optB88-vdW": -0.93, "rev-vdW-DF2": -0.57, "ωB97M-V": -0.75}, "agreement": "The slab's 5 methods with dispersion agree on the sign, and span 0.36 eV, or 56% of r²SCAN+rVV10's value."}, "held_by": "no bond or hydrogen bond, going by distances", "shortest_distances_Å": {"its H to the face's H": 2.17}, "height_of_its_Ta_above_the_undisturbed_layer's_highest_heavy_atom_Å": 1.5, "bader_charge_of_the_bound_molecule_e": 0.01}, "reactions": [{"sort": "exchange of its NMe₂ with the face's O–H", "equation": "O–H* + Ta(NMe₂)₅ → O–Ta(NMe₂)₄* + HNMe₂", "outcome": "DFT converged a saddle, which in the learned potential leads from the whole precursor to the products. On the way in between the inhibitors, the potential found no hump that lay above both its own top of the reaction and a level 1.1 eV under the gas.", "values": [{"quantity": "energy of the saddle, from the layer and the gas apart", "eV": {"r²SCAN+rVV10": 0.3, "HSE06-D3(BJ)": 0.19, "optB88-vdW": -0.05, "rev-vdW-DF2": 0.31, "ωB97M-V": 0.27}, "agreement": "The slab's 5 methods with dispersion disagree on the sign, and span 0.36 eV, or 120% of r²SCAN+rVV10's value."}, {"quantity": "barrier, from the bound precursor to the saddle", "eV": {"r²SCAN+rVV10": 0.94, "HSE06-D3(BJ)": 0.96, "optB88-vdW": 0.88, "rev-vdW-DF2": 0.88, "ωB97M-V": 1.01}, "agreement": "The slab's 5 methods with dispersion span 0.13 eV, or 14% of r²SCAN+rVV10's value."}, {"quantity": "that top less the same reaction's on the clean face, each from its own reactants apart, in its own cell and at its own best site, which needn't be the same one", "eV": {"r²SCAN+rVV10": 1.18, "HSE06-D3(BJ)": 1.16, "optB88-vdW": 1.11, "rev-vdW-DF2": 1.11, "ωB97M-V": 1.12}, "agreement": "The slab's 5 methods with dispersion agree on the sign, and span 0.07 eV, or 6% of r²SCAN+rVV10's value."}, {"quantity": "reaction energy with all the products on the surface, from the layer and the gas apart", "eV": {"r²SCAN+rVV10": -1.06, "HSE06-D3(BJ)": -1.08, "optB88-vdW": -1.29, "rev-vdW-DF2": -0.84, "ωB97M-V": -1.28}, "agreement": "The slab's 5 methods with dispersion agree on the sign, and span 0.45 eV, or 42% of r²SCAN+rVV10's value."}, {"quantity": "reaction energy with its last product in the gas, from the layer and the gas apart", "eV": {"r²SCAN+rVV10": -0.75, "HSE06-D3(BJ)": -0.94, "optB88-vdW": -1.01, "rev-vdW-DF2": -0.68, "ωB97M-V": -0.92}, "agreement": "The slab's 5 methods with dispersion agree on the sign, and span 0.33 eV, or 44% of r²SCAN+rVV10's value."}], "states": [{"state": "the reaction's top", "energy_eV": 0.3, "lengths_Å": {"H107–N126": 1.35, "Ta115–O106": 3.37, "O106–H107": 1.17, "Ta115–N126": 2.2}, "height_of_its_Ta_above_the_undisturbed_layer's_highest_heavy_atom_Å": 1.0, "bonded_neighbours_Å": {"O106": "H107 1.17, Si72 1.59", "H107": "O106 1.17, N126 1.35", "Ta115": "N144 1.96, N153 1.99, N117 2.02, N135 2.04, N126 2.20", "N126": "H107 1.35, C127 1.47, C125 1.47, Ta115 2.20"}, "bader_charges_e": {"O106": -1.54, "H107": 0.58, "Ta115": 2.65, "N126": -1.22}, "gap_eV": {"r²SCAN+rVV10": 3.15, "HSE06-D3(BJ)": 4.04}, "dipole_e_Å": 0.66}, {"state": "the products on the surface", "energy_eV": -1.06, "lengths_Å": {"H107–N126": 1.02, "Ta115–O106": 2.05, "O106–H107": 2.47, "Ta115–N126": 2.47}, "height_of_its_Ta_above_the_undisturbed_layer's_highest_heavy_atom_Å": 0.3, "bonded_neighbours_Å": {"O106": "Si72 1.61, Ta115 2.05", "H107": "N126 1.02", "Ta115": "N135 2.02, N144 2.03, N153 2.04, N117 2.08, N126 2.47, O106 2.05", "N126": "H107 1.02, C127 1.47, C125 1.47, Ta115 2.47"}, "bader_charges_e": {"O106": -1.53, "H107": 0.38, "Ta115": 2.75, "N126": -1.08}, "gap_eV": {"r²SCAN+rVV10": 3.12, "HSE06-D3(BJ)": 3.98}, "dipole_e_Å": 0.25}, {"state": "the surface without what leaves", "energy_eV": -0.75, "lengths_Å": {"Ta115–O106": 1.98}, "height_of_its_Ta_above_the_undisturbed_layer's_highest_heavy_atom_Å": 0.0, "bonded_neighbours_Å": {"O106": "Si72 1.60, Ta115 1.98", "Ta115": "O106 1.98, N135 1.99, N144 1.99, N117 2.04, N153 2.05"}, "bader_charges_e": {"O106": -1.51, "Ta115": 2.71}, "gap_eV": {"r²SCAN+rVV10": 3.43, "HSE06-D3(BJ)": 4.26}, "dipole_e_Å": 0.27}], "positions_Å": {"the reaction's top": "Si72 8.58 6.72 14.73; O106 7.43 6.55 15.82; H107 7.03 7.14 16.74; Ta115 5.60 5.77 18.54; C116 7.62 5.17 20.63; N117 7.46 5.33 19.20; C118 8.73 5.17 18.53; H119 8.09 4.20 20.88; H120 8.27 5.96 21.05; H121 6.66 5.20 21.15; H122 9.08 4.12 18.59; H123 9.51 5.78 19.01; H124 8.67 5.46 17.48; C125 5.50 8.67 17.45; N126 6.50 7.66 17.87; C127 7.64 8.33 18.51; H128 5.95 9.66 17.40; H129 4.66 8.72 18.15; H130 5.10 8.43 16.47; H131 8.34 7.61 18.91; H132 7.31 8.98 19.34; H133 8.17 8.98 17.80; C134 3.89 3.23 17.96; N135 5.08 3.80 18.57; C136 5.83 2.71 19.18; H137 3.26 4.00 17.52; H138 3.29 2.69 18.71; H139 4.16 2.50 17.18; H140 6.81 3.04 19.51; H141 5.96 1.89 18.47; H142 5.29 2.30 20.04; C143 4.98 7.55 20.85; N144 4.57 6.39 20.09; C145 3.42 5.73 20.67; H146 5.88 8.00 20.43; H147 5.20 7.27 21.90; H148 4.19 8.31 20.87; H149 2.58 6.43 20.75; H150 3.11 4.89 20.05; H151 3.64 5.35 21.68; C152 3.08 6.69 17.17; N153 4.36 6.02 17.00; C154 4.56 5.64 15.62; H155 2.90 6.97 18.20; H156 3.02 7.59 16.55; H157 2.26 6.03 16.85; H158 4.50 6.51 14.95; H159 5.54 5.18 15.46; H160 3.78 4.93 15.29"}}, {"sort": "an attack at the O that anchors the inhibitor, with a ligand going to the face's Si", "equation": "[C₂H₃O₂]* + Ta(NMe₂)₅ → NMe₂* + [C₂H₃O₂]Ta(NMe₂)₄", "outcome": "DFT converged a saddle, which in the learned potential leads from the whole precursor to the products. On the way in between the inhibitors, the potential found no hump that lay above both its own top of the reaction and a level 1.1 eV under the gas.", "values": [{"quantity": "energy of the saddle, from the layer and the gas apart", "eV": {"r²SCAN+rVV10": 1.42, "HSE06-D3(BJ)": 1.5, "optB88-vdW": 1.13, "rev-vdW-DF2": 1.56, "ωB97M-V": 1.2}, "agreement": "The slab's 5 methods with dispersion agree on the sign, and span 0.43 eV, or 30% of r²SCAN+rVV10's value."}, {"quantity": "barrier, from the bound precursor to the saddle", "eV": {"r²SCAN+rVV10": 2.06, "HSE06-D3(BJ)": 2.27, "optB88-vdW": 2.07, "rev-vdW-DF2": 2.13, "ωB97M-V": 1.94}, "agreement": "The slab's 5 methods with dispersion span 0.33 eV, or 16% of r²SCAN+rVV10's value."}, {"quantity": "reaction energy with all the products on the surface, from the layer and the gas apart", "eV": {"r²SCAN+rVV10": -1.65, "HSE06-D3(BJ)": -1.72, "optB88-vdW": -1.96, "rev-vdW-DF2": -1.56, "ωB97M-V": -1.78}, "agreement": "The slab's 5 methods with dispersion agree on the sign, and span 0.40 eV, or 24% of r²SCAN+rVV10's value."}, {"quantity": "reaction energy with its last product in the gas, from the layer and the gas apart", "eV": {"r²SCAN+rVV10": -0.79, "HSE06-D3(BJ)": -0.75, "optB88-vdW": -0.8, "rev-vdW-DF2": -0.79, "ωB97M-V": -0.8}, "agreement": "The slab's 5 methods with dispersion agree on the sign, and span 0.05 eV, or 6% of r²SCAN+rVV10's value."}], "states": [{"state": "the reaction's top", "energy_eV": 1.42, "lengths_Å": {"Ta115–O110": 2.47, "N117–Si71": 1.89, "Ta115–N117": 2.35, "O110–Si71": 2.23}, "height_of_its_Ta_above_the_undisturbed_layer's_highest_heavy_atom_Å": 0.5, "bonded_neighbours_Å": {"Si71": "O65 1.65, O66 1.67, O78 1.69, O110 2.23, N117 1.89", "O110": "C109 1.34, Si71 2.23, Ta115 2.47", "Ta115": "N153 1.99, N144 2.02, N126 2.05, N135 2.07, N117 2.35, O110 2.47", "N117": "C116 1.48, C118 1.50, Si71 1.89, Ta115 2.35"}, "bader_charges_e": {"Si71": 3.28, "O110": -1.31, "Ta115": 2.66, "N117": -1.42}, "gap_eV": {"r²SCAN+rVV10": 2.99, "HSE06-D3(BJ)": 3.87}, "dipole_e_Å": 0.59}, {"state": "the products on the surface", "energy_eV": -1.65, "lengths_Å": {"Ta115–O110": 2.15, "N117–Si71": 1.68, "Ta115–N117": 6.42, "O110–Si71": 6.82}, "height_of_its_Ta_above_the_undisturbed_layer's_highest_heavy_atom_Å": 1.4, "bonded_neighbours_Å": {"Si71": "O78 1.62, O65 1.63, O66 1.65, N117 1.68", "O110": "C109 1.29, Ta115 2.15", "Ta115": "N144 1.98, N153 2.00, N135 2.03, N126 2.06, O110 2.15, O111 2.35, C109 2.62", "N117": "C116 1.45, C118 1.46, Si71 1.68"}, "bader_charges_e": {"Si71": 3.32, "O110": -1.25, "Ta115": 2.71, "N117": -1.58}, "gap_eV": {"r²SCAN+rVV10": 3.18, "HSE06-D3(BJ)": 4.09}, "dipole_e_Å": 0.1}, {"state": "the surface without what leaves", "energy_eV": -0.79, "lengths_Å": {"N117–Si71": 1.68}, "bonded_neighbours_Å": {"Si71": "O78 1.62, O65 1.63, O66 1.65, N117 1.68", "N117": "C116 1.45, C118 1.45, Si71 1.68"}, "bader_charges_e": {"Si71": 3.32, "N117": -1.57}, "gap_eV": {"r²SCAN+rVV10": 4.33, "HSE06-D3(BJ)": 5.23}, "dipole_e_Å": 0.04}]}], "rates": {"celsius": [150, 250, 350], "gas_pressure_Pa": 10, "log10_collisions_with_a_site_per_second": [4.1, 4.1, 4.0], "the_whole_molecule": {"vibrations": "estimated", "entropy_of_adsorption_J_per_mol_K_at_250_C_and_1_bar": -226, "desorption": {"log10_rate_constant_per_second": {"r²SCAN+rVV10": ["at once", "at once", "at once"], "rev-vdW-DF2": ["at once", "at once", "at once"], "optB88-vdW": [9.8, 11.7, 13.0], "HSE06-D3(BJ)": [11.8, "at once", "at once"], "ωB97M-V": [12.1, "at once", "at once"]}}, "log10_share_of_sites_taken_if_it_did_not_react": {"r²SCAN+rVV10": [-9.2, -10.5, -11.3], "rev-vdW-DF2": [-10.1, -11.2, -11.9], "optB88-vdW": [-5.7, -7.7, -9.0], "HSE06-D3(BJ)": [-7.7, -9.3, -10.3], "ωB97M-V": [-8.0, -9.5, -10.5], "spread": [4.4, 3.5, 2.9]}}, "reactions": [{"equation": "O–H* + Ta(NMe₂)₅ → O–Ta(NMe₂)₄* + HNMe₂", "vibrations": "calculated and estimated", "over_its_transition_state_from_the_bound_molecule": {"log10_prefactor_per_second_at_250_C": 13.9, "arrhenius_activation_energy_eV_at_250_C": {"r²SCAN+rVV10": 0.87, "rev-vdW-DF2": 0.81, "optB88-vdW": 0.81, "HSE06-D3(BJ)": 0.89, "ωB97M-V": 0.94}, "log10_rate_constant_per_second": {"r²SCAN+rVV10": [3.5, 5.5, 6.8], "rev-vdW-DF2": [4.2, 6.0, 7.3], "optB88-vdW": [4.2, 6.1, 7.3], "HSE06-D3(BJ)": [3.3, 5.3, 6.7], "ωB97M-V": [2.6, 4.8, 6.2], "spread": [1.6, 1.3, 1.1]}}, "log10_reverse_rate_constant_per_second": {"r²SCAN+rVV10": [1.1, 3.9, 5.8], "rev-vdW-DF2": [3.6, 5.9, 7.5], "optB88-vdW": [2.6, 5.2, 6.9], "HSE06-D3(BJ)": [2.2, 4.8, 6.6], "ωB97M-V": [-1.1, 2.2, 4.3], "spread": [4.7, 3.7, 3.2]}, "desorption_of_its_by_product": "at once", "log10_chance_that_a_colliding_molecule_reacts_before_it_leaves": {"r²SCAN+rVV10": [-9.9, -9.1, -8.5], "rev-vdW-DF2": [-10.0, -9.2, -8.6], "optB88-vdW": [-5.6, -5.7, -5.7], "HSE06-D3(BJ)": [-8.5, -8.0, -7.7], "ωB97M-V": [-9.4, -8.8, -8.3], "spread": [4.4, 3.5, 2.9]}, "log10_rate_per_site_per_second_if_it_were_the_only_reaction": {"r²SCAN+rVV10": [-5.8, -5.0, -4.5], "rev-vdW-DF2": [-5.9, -5.1, -4.6], "optB88-vdW": [-1.5, -1.6, -1.7], "HSE06-D3(BJ)": [-4.4, -4.0, -3.6], "ωB97M-V": [-5.3, -4.7, -4.2], "spread": [4.4, 3.5, 2.9]}}, {"equation": "[C₂H₃O₂]* + Ta(NMe₂)₅ → NMe₂* + [C₂H₃O₂]Ta(NMe₂)₄, where the inhibitor's group is in square brackets", "vibrations": "estimated", "over_its_transition_state_from_the_bound_molecule": {"log10_prefactor_per_second_at_250_C": 9.3, "log10_rate_constant_per_second": {"r²SCAN+rVV10": [-15.9, -11.0, -7.8], "rev-vdW-DF2": [-16.7, -11.7, -8.3], "optB88-vdW": [-15.9, -11.1, -7.8], "HSE06-D3(BJ)": [-18.3, -13.0, -9.4], "ωB97M-V": [-14.4, -9.9, -6.8], "spread": [3.9, 3.1, 2.6]}}, "log10_rate_per_site_per_second_if_it_were_the_only_reaction": {"r²SCAN+rVV10": [-25.1, -21.5, -19.1], "rev-vdW-DF2": [-26.7, -22.9, -20.2], "optB88-vdW": [-21.6, -18.8, -16.8], "HSE06-D3(BJ)": [-26.0, -22.3, -19.7], "ωB97M-V": [-22.4, -19.4, -17.3], "spread": [5.1, 4.1, 3.4]}}]}}, "run_times": ["annealing of the layer with the learned potential PET-MAD and D3(BJ) (114 atoms): 529 s on 16 vCPUs (AMD EPYC).", "search for the precursor's poses on the layer with the learned potential PET-MAD and D3(BJ) (160 atoms): 1,184 s on 16 vCPUs (AMD EPYC).", "search for the precursor's reaction in the layer with the learned potential PET-MAD and D3(BJ), 2 runs (160 atoms): 4,266 to 4,926 s each on 16 vCPUs (AMD EPYC).", "r²SCAN+rVV10 relaxation of a molecule in the DFT code, with the learned potential PET-MAD choosing the steps, 2 runs (44 to 46 atoms): 49 to 51 s each on 16 vCPUs (AMD EPYC).", "r²SCAN+rVV10 single point of a molecule in the DFT code, with a search for lower electronic states, 2 runs (44 to 46 atoms): 72 to 216 s each on 16 vCPUs (Intel Xeon).", "r²SCAN+rVV10 relaxation, with the learned potential PET-MAD choosing the steps, 10 runs (114 to 160 atoms): 36 to 191 s each on 16 vCPUs (AMD EPYC, Intel Xeon).", "anneals by molecular dynamics, and relaxations with a learned potential, and not DFT, 3 runs (160 atoms): 128 to 139 s each on one shared H100.", "r²SCAN+rVV10 single point, with a search for lower electronic states, 8 runs (114 to 160 atoms): 60 to 443 s each on 16 vCPUs (AMD EPYC, Intel Xeon).", "r²SCAN+rVV10 search for a saddle in the DFT code, with the learned potential PET-MAD choosing the steps, 2 runs (160 atoms): 339 to 593 s each on 16 vCPUs (Intel Xeon).", "r²SCAN+rVV10 relaxation of a molecule in the DFT code, with the learned potential PET-MAD choosing the steps (10 atoms): 20 s on 8 vCPUs (AMD EPYC).", "r²SCAN+rVV10 single point of a molecule in the DFT code, with a search for lower electronic states (10 atoms): 21 s on 8 vCPUs (AMD EPYC).", "rev-vdW-DF2 single point, with a search for lower electronic states (114 atoms): 46 s on 16 vCPUs (AMD EPYC).", "optB88-vdW single point, with a search for lower electronic states (114 atoms): 68 s on 16 vCPUs (AMD EPYC).", "HSE06-D3(BJ) single point, with a search for lower electronic states (114 atoms): 15 s on one H200.", "ωB97M-V single point, with a search for lower electronic states (114 atoms): 30 s on one H200.", "rev-vdW-DF2 single point of a molecule in the DFT code, with a search for lower electronic states, 2 runs (44 to 46 atoms): 85 to 152 s each on 16 vCPUs (Intel Xeon).", "optB88-vdW single point of a molecule in the DFT code, with a search for lower electronic states, 2 runs (44 to 46 atoms): 61 to 144 s each on 16 vCPUs (Intel Xeon).", "HSE06-D3(BJ) single point of a molecule in the DFT code, with a search for lower electronic states, 2 runs (44 to 46 atoms): 115 to 224 s each on 16 vCPUs (Intel Xeon).", "ωB97M-V single point of a molecule in the DFT code, with a search for lower electronic states, 2 runs (44 to 46 atoms): 207 to 273 s each on 16 vCPUs (AMD EPYC).", "rev-vdW-DF2 single point of a molecule in the DFT code, with a search for lower electronic states (10 atoms): 14 s on 8 vCPUs (AMD EPYC).", "optB88-vdW single point of a molecule in the DFT code, with a search for lower electronic states (10 atoms): 15 s on 8 vCPUs (AMD EPYC).", "HSE06-D3(BJ) single point of a molecule in the DFT code, with a search for lower electronic states (10 atoms): 18 s on 8 vCPUs (AMD EPYC).", "ωB97M-V single point of a molecule in the DFT code, with a search for lower electronic states (10 atoms): 42 s on 8 vCPUs (AMD EPYC).", "rev-vdW-DF2 single points on 7 structures in the DFT code, with a search for lower electronic states (160 atoms): 1,278 s on 16 vCPUs (Intel Xeon).", "optB88-vdW single points on 7 structures in the DFT code, with a search for lower electronic states (160 atoms): 490 s on 16 vCPUs (Intel Xeon).", "HSE06-D3(BJ) single points on 7 structures in the DFT code, with a search for lower electronic states (160 atoms): 4,250 s on 16 vCPUs (Intel Xeon).", "ωB97M-V single points on 7 structures in the DFT code, with a search for lower electronic states (160 atoms): 17,596 s on 16 vCPUs (Intel Xeon).", "r²SCAN+rVV10 force constants by finite differences in the DFT code, 7 runs (46 to 160 atoms): 65 to 3,730 s each on 16 vCPUs (AMD EPYC, Intel Xeon)."]}